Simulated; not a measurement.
{"series": "Nb in the voids of amorphous equal alloys of Zr", "what_changes": "the other metal", "about": "These values are gathered from the members' own records, and the series may have further members that aren't given here. A pair of members is compared in the methods that have both. The methods disagree on it if two put it in opposite orders, each by more than any stated margin, and it's otherwise too close to tell if one is within that margin. Signs are counted likewise. A percentage is null where the mean size is within the margin. Agreement between methods doesn't show that they're right.", "quantities": [{"quantity": "the mean solution energy of an extra atom that was put into a void, against its element, in eV", "methods_and_checks": ["Plane-wave PAW DFT, on paths that a learned potential proposed, in cells of 100 to 120 atoms that learned potentials quenched. The other methods are single points on them, and PBEsol's and RPBE's are scaled to their own volumes. This missed its check. In 16 scored cases in glasses of metals alone, the main method's mean barrier was on average 48% from the measured activation energy of diffusion (Hahn et al., 1987; Dörner and Mehrer, 1991; Sharma et al., 1994; Faupel et al., 2003; Rigoni et al., 2024), and too low in all, where our mark was 20%. So these single hops' barriers and rates shouldn't be taken for those of long-range diffusion. Changes between guests in one glass were off by a mean of 0.18 eV, or 65% of their measured size, and 8 of the 8 over 0.3 eV had the right sign. Ag's mean barrier in CuZr was 32% over a doubtful measurement that we had set aside beforehand. No solution energy was checked. Sites differ, so in nitrides and carbides a case's mean solution energy has a standard error of about 0.24 eV (34% of its typical size), and its mean barrier one of 0.23 eV (18%). In other hosts those are 0.16 eV (26%) and 0.18 eV (16%)."], "members": [{"member": "amorphous Co₅₀Zr₅₀"}, {"member": "amorphous Ni₅₀Zr₅₀", "note": "In 2 of 6 places it took a host atom's site.", "r²SCAN": 0.64, "PBEsol": 0.67, "RPBE": 0.66}, {"member": "amorphous Cu₅₀Zr₅₀", "note": "In 1 of 6 places it took a host atom's site. Its record has doubts on 1 of 6 places.", "r²SCAN": 1.04, "PBEsol": 1.01, "RPBE": 0.98}, {"member": "amorphous Ru₅₀Zr₅₀", "note": "In 3 of 6 places it took a host atom's site. Its record has doubts on 1 of 6 places.", "r²SCAN": 0.48, "PBEsol": 0.46, "RPBE": 0.45}]}, {"quantity": "the mean barrier of the lowest single hop that was found from where it came to rest, in eV", "methods_and_checks": ["Plane-wave PAW DFT, on paths that a learned potential proposed, in cells of 100 to 120 atoms that learned potentials quenched. The other methods are single points on them, and PBEsol's and RPBE's are scaled to their own volumes. This missed its check. In 16 scored cases in glasses of metals alone, the main method's mean barrier was on average 48% from the measured activation energy of diffusion (Hahn et al., 1987; Dörner and Mehrer, 1991; Sharma et al., 1994; Faupel et al., 2003; Rigoni et al., 2024), and too low in all, where our mark was 20%. So these single hops' barriers and rates shouldn't be taken for those of long-range diffusion. Changes between guests in one glass were off by a mean of 0.18 eV, or 65% of their measured size, and 8 of the 8 over 0.3 eV had the right sign. Ag's mean barrier in CuZr was 32% over a doubtful measurement that we had set aside beforehand. No solution energy was checked. Sites differ, so in nitrides and carbides a case's mean solution energy has a standard error of about 0.24 eV (34% of its typical size), and its mean barrier one of 0.23 eV (18%). In other hosts those are 0.16 eV (26%) and 0.18 eV (16%)."], "members": [{"member": "amorphous Co₅₀Zr₅₀"}, {"member": "amorphous Ni₅₀Zr₅₀", "note": "In 2 of 6 places it took a host atom's site.", "r²SCAN": 1.02, "PBEsol": 0.9, "RPBE": 0.88}, {"member": "amorphous Cu₅₀Zr₅₀", "note": "In 1 of 6 places it took a host atom's site. Its record has doubts on 1 of 6 places.", "r²SCAN": 0.77, "PBEsol": 0.75, "RPBE": 0.69}, {"member": "amorphous Ru₅₀Zr₅₀", "note": "In 3 of 6 places it took a host atom's site. Its record has doubts on 1 of 6 places.", "r²SCAN": 1.28, "PBEsol": 1.28, "RPBE": 1.18}]}, {"quantity": "the mean energy at that hop's top, against the guest's element, in eV", "methods_and_checks": ["Plane-wave PAW DFT, on paths that a learned potential proposed, in cells of 100 to 120 atoms that learned potentials quenched. The other methods are single points on them, and PBEsol's and RPBE's are scaled to their own volumes. This missed its check. In 16 scored cases in glasses of metals alone, the main method's mean barrier was on average 48% from the measured activation energy of diffusion (Hahn et al., 1987; Dörner and Mehrer, 1991; Sharma et al., 1994; Faupel et al., 2003; Rigoni et al., 2024), and too low in all, where our mark was 20%. So these single hops' barriers and rates shouldn't be taken for those of long-range diffusion. Changes between guests in one glass were off by a mean of 0.18 eV, or 65% of their measured size, and 8 of the 8 over 0.3 eV had the right sign. Ag's mean barrier in CuZr was 32% over a doubtful measurement that we had set aside beforehand. No solution energy was checked. Sites differ, so in nitrides and carbides a case's mean solution energy has a standard error of about 0.24 eV (34% of its typical size), and its mean barrier one of 0.23 eV (18%). In other hosts those are 0.16 eV (26%) and 0.18 eV (16%)."], "members": [{"member": "amorphous Co₅₀Zr₅₀"}, {"member": "amorphous Ni₅₀Zr₅₀", "note": "In 2 of 6 places it took a host atom's site.", "r²SCAN": 1.66, "PBEsol": 1.57, "RPBE": 1.54}, {"member": "amorphous Cu₅₀Zr₅₀", "note": "In 1 of 6 places it took a host atom's site. Its record has doubts on 1 of 6 places.", "r²SCAN": 1.81, "PBEsol": 1.76, "RPBE": 1.67}, {"member": "amorphous Ru₅₀Zr₅₀", "note": "In 3 of 6 places it took a host atom's site. Its record has doubts on 1 of 6 places.", "r²SCAN": 1.76, "PBEsol": 1.75, "RPBE": 1.64}]}]}